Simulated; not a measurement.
{"fragment": "SiH3", "formula": "SiH3", "covered_by": "Si*, 24 in the cell, or 15.2 a nm²", "face": "MnP-type RhSi(011)", "about": "Part of a network of reactions for the thermal atomic layer deposition of RhSi on itself. The slab was cut from the crystal at rev-vdW-DF2's lattice (a = 5.570, b = 3.107, c = 6.393 Å), and is 7.0 Å thick, with its lowest 50% of atoms held and Si outermost. In rev-vdW-DF2 it had the lowest surface energy of 38 endings of 9 low-index faces that aren't polar, each in its smallest cell, at chemical potentials midway between those of the film's equilibria with its two neighbouring solids. In rev-vdW-DF2's tests of this slab with Cl, CO and an adatom, a finer k-mesh than the energies' moved an energy of adsorption by up to 0.02 eV (1.2%), and more held layers by 0.05 eV (3.8%), where the percentages are of those energies' mean size. The film is taken to be this form of the crystal, though it may grow in another, or be amorphous.", "method": "Plane-wave PAW DFT in our DFT code. rev-vdW-DF2 made the structures and vibrations, from starts that learned potentials proposed, and r²SCAN+rVV10, optB88-vdW and RPBE are single points on those structures. optB88-vdW is close kin to rev-vdW-DF2, so their agreement shows little. RPBE has no dispersion, so it binds large fragments too weakly, to the slab and to each other. A star marks what is adsorbed. Energies are electronic, with no zero-point energy unless they say so. PET-MAD ran with D3 dispersion. The slab is Rh48Si48, with its lowest 48 atoms held, in a cell of 1.58 nm² by 25 Å, with a dipole correction. Its k-mesh is 2×2 shifted for structures and 2×2 shifted for energies, which are extrapolated from a Gaussian smearing of 0.2 eV. Each energy had a search for lower electronic states. rev-vdW-DF2's also tested for a magnet, and the other methods have spin only where it found one. In a bond or a structure the slab's atoms are marked (s) and the layer's (l), and z is from the slab's highest atom under the layer alone. Atoms count as bonded within 1.22 times the sum of their covalent radii plus 0.1 Å, and hollows of different stacking aren't told apart. Wavenumbers are with the slab held still, so by the reduced mass the stretch of a bond to one of its atoms is too low, by up to about half where that atom is much the lighter. The layer is held still too, so the stretch of a heavy atom's bond to one of its light atoms can be several times too low. The layer serves as the surface. Its atoms stay near their places in the lowest arrangement found in which all touch the slab, and none of the slab's moves by over about 1.8 Å. Each energy is taken against that layer alone. Whatever the equation names is added to the whole layer. Whether such a layer would form, or last at a process's temperature, isn't tested here.", "the_layer_alone_in_rev-vdW-DF2": {"copies_by_their_bonds": {"Si to 2 Rh and 1 Si": 8, "Si to 1 Si": 7, "Si to 1 Rh and 1 Si": 5, "Si to 1 Rh and 2 Si": 4}, "contacts_of_bonding_length_between_copies": {"Si–Si": 34}}, "known_errors": ["Against 9 binding energies of H, O and small molecules on Ru, Rh and Ir, derived from measurements, the mean absolute error was 0.33 eV (29% of the mean size) in rev-vdW-DF2, 0.49 (43%) in r²SCAN+rVV10, 0.33 (29%) in optB88-vdW and 0.29 (25%) in RPBE. In rev-vdW-DF2, all of them were too strong. RPBE's error is mostly that of NH₃ and two alkanes, which it binds too weakly or not at all. In rev-vdW-DF2, 7 differences between them of over 0.2 eV (0.61 on average) were 25% off, and 100% had the right sign. So rev-vdW-DF2 missed our pass mark (0.2 eV and 25%, with differences under 50% off and 85% right in sign). Trends between faces are barely tested. No measured case had a halogen, a precursor or a large ligand, or was on Mo or a compound.", "That check is of clean faces. Among spectators only two values were checked, water's binding among O on Ru and CO's barrier to burning among O on Rh (with 0.44 of a layer, against the measured 0.5), and the mean absolute error was 0.18 eV (20% of the mean size) in rev-vdW-DF2, 0.33 (37%) in r²SCAN+rVV10, 0.18 (21%) in optB88-vdW and 0.27 (30%) in RPBE. These are too few for a pass.", "A lower arrangement may exist. A fragment that is no step's reactant has seldom had such a start.", "Of 161 random states and tops on covered faces, a search twice as long from another seed found one lower by over 0.1 eV for 29 (18%), by 1.12 eV at most, and only a higher one for 25. It found one for 1 of the 2 that had none.", "In 14 random cases with no spin in the narrower cells, VASP's r²SCAN+rVV10 gave the saddles' heights over their two ends within 0.008 eV of this program's on average (1.0% of their mean size), and 0.04 eV at worst."], "search": "The learned potential PET-MAD relaxed 32 starts, and then 16 changes to the lowest. Another learned potential relaxed the lowest again, with more starts. DFT relaxed 3 of the proposed structures.", "reaction": "SiH4(g) → SiH3* + 0.5 H2(g)", "its_energy_eV": {"covered": {"rev-vdW-DF2": -0.74, "r²SCAN+rVV10": -0.8, "optB88-vdW": -0.73, "RPBE": -0.47, "range": "0.33 eV, 48% of their mean size (0.07 eV without RPBE)", "signs": "agree"}, "clean": {"rev-vdW-DF2": -1.14, "r²SCAN+rVV10": -1.26, "optB88-vdW": -1.03, "RPBE": -0.59}}, "rise_from_the_clean_face_eV": {"rev-vdW-DF2": 0.4, "r²SCAN+rVV10": 0.45, "optB88-vdW": 0.3, "RPBE": 0.11, "range": "0.34 eV, 108% of their mean size (0.15 eV without RPBE)", "signs": "agree"}, "in_rev-vdW-DF2": {"bonded": "Si to 1 Si", "bonded_on_the_clean_face": "Si to 2 Rh; H to 1 Rh", "bonds_to_the_slab_Å": {"Si1–Si(l)": [2.35]}, "own_bonds_Å": {"Si1–H2": 1.5, "Si1–H3": 1.49, "Si1–H4": 1.5}, "bader_charge_e": 0.09, "bader_charges_e": {"Si1": 2.02, "H2": -0.64, "H3": -0.64, "H4": -0.64}, "work_function_eV": {"the_layer_alone": 4.76, "with_it": 4.74}, "wavenumbers_cm-1": "50 63 112 282 467 480 824 896 908 2132 2147 2151", "structure_Å": "Si1 0.00 0.00 4.46; H2 -1.05 1.05 4.63; H3 -0.53 -1.31 4.94; H4 1.20 0.39 5.26; Si(l) 0.53 -0.15 2.17"}, "doubts": ["Some of these results are doubtful; see the notes after them."], "notes_on_the_results": {"doubts": ["In rev-vdW-DF2 1 of 5 starts of SiH3* on the clean face didn't stay as they were. The lowest of those became SiH2* + H*, 0.12 eV below the given state, which may be short-lived."]}, "run_times": ["a search for a fragment's layers with the learned potential PET-MAD (132 atoms): 6,828 s on 16 vCPUs (AMD EPYC).", "anneals by molecular dynamics, and relaxations with a learned potential, and not DFT (120 atoms): 67 s on one shared H100.", "relaxations with a learned potential, and not DFT, 2 runs (120 to 124 atoms): 1 to 9 s each on one shared H100.", "rev-vdW-DF2 relaxation of a slab in our DFT code, 8 runs (120 to 124 atoms): 104 to 470 s each on 16 vCPUs (AMD EPYC, Intel Xeon).", "rev-vdW-DF2 single point on a slab in our DFT code, with a search for lower electronic states, 4 runs (120 to 124 atoms): 62 to 514 s each on 16 vCPUs (AMD EPYC, Intel Xeon).", "a search for a fragment's poses with the learned potential PET-MAD (124 atoms): 200 s on 16 vCPUs (Intel Xeon).", "r²SCAN+rVV10 single point on a slab in our DFT code, with a search for lower electronic states, 2 runs (120 to 124 atoms): 136 to 327 s each on 16 vCPUs (AMD EPYC, Intel Xeon).", "optB88-vdW single point on a slab in our DFT code, with a search for lower electronic states, 2 runs (120 to 124 atoms): 39 to 67 s each on 16 vCPUs (AMD EPYC).", "RPBE single point on a slab in our DFT code, with a search for lower electronic states, 2 runs (120 to 124 atoms): 42 to 46 s each on 16 vCPUs (Intel Xeon).", "rev-vdW-DF2 force constants of an adsorbate by finite differences in our DFT code (124 atoms): 697 s on 16 vCPUs (Intel Xeon)."]}